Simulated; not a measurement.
{"film": "porous organosilicate glass (SiCOH) with two methyl groups to three Si", "guest": "Nb", "charge": "+1", "method": "Plane-wave PAW DFT in our DFT code, at Γ, in fixed periodic cells with one added atom of the guest. Many starts were proposed by a learned potential, and r²SCAN found every structure here, with a cutoff of 330 eV, coarse grids and a held total spin. Energies are single points at those structures, with a free spin and the program's search for lower electronic states, in r²SCAN, r²SCAN+rVV10 and PBEsol at 570 eV, and in HSE06 and DD-PBE0 at 510 eV. (The cutoffs are smooth, and the program's warnings quote their upper ends, 10% higher.) Another method may prefer another site, spin or path than r²SCAN's. DD-PBE0 is PBE0 with 1/ε∞ of exact exchange, here 0.54. A full shell with a wide gap was tested for a magnetic state only in r²SCAN. There is no spin–orbit coupling, and no thermal or zero-point term. A cell's highest filled and lowest empty Kohn–Sham levels are given where they lie at the guest, shifted for its images, which can put them outside the gap.", "cells": "The film is modelled by 5 periodic cells, with no surface, which were chosen from 12 for a low energy and a wide gap. Each was built from chosen groups, with no dangling bond, by Wooten, Winer and Weaire's bond switching on our own rough springs, at a chosen 1.12 g/cm³ and around a pore about 1 nm wide, so its chemistry is assumed, and a deposited film has more defects. The learned potential PET-MAD-S 1.6 then relaxed each, with or without a brief anneal, and kept whichever of 50 or more local disturbances lowered it, and r²SCAN+rVV10 relaxed it to zero stress. This record uses 3 of them.", "check_against_measurements": "This film and charge haven't been checked. In the method's main check, which it missed, singly charged ions' barriers in SiO₂ and As₂Se₃ were about a quarter too low. Six looser comparisons were from 56% too low to 31% too high, and four disputed or doubtful measurements were missed by factors of 2 to 9.", "known_errors": "Cells' barriers scatter by a median 21% of their mean. A missed chain leaves a barrier too high, and a missed site too low. Searched twice as hard from another seed, 11 barriers under 2.8 eV moved by a mean of 7% (37% at worst). Higher ones are usually too high: 11 moved by a mean of 12% (39% at worst), mostly downwards. The RPA, at r²SCAN's structures, differed from 113 full shells' barriers by a mean of 4%, and VASP's r²SCAN from 14 barriers by 1%. In cells four times as large, 9 barriers at charge +1 moved by a mean of 1.4%, and 3 other saddles weren't found again. Real films have rarer and deeper traps, and other defects, than a few small cells do.", "film_alone": {"atoms_in_a_cell": {"Si": 27, "C": 18, "O": 45, "H": 54}, "density_g_per_cm3": 1.29, "r²SCAN_permittivity_at_Γ_as_a_median_of_three_cells": {"static": 2.59, "optical": 1.85}, "gap_at_Γ_eV": {"r²SCAN": 6.39, "r²SCAN+rVV10": 6.26, "PBEsol": 5.65, "HSE06": 7.02, "DD-PBE0": 10.24}}, "definitions": "A cell's barrier is the highest top on the lowest chain of hops found that takes the guest from its lowest site to a site at least 10 Å away, and counts from the lowest site. The search, in r²SCAN, pulled the guest from the low sites in many directions, ran elastic bands between some of them, converged the saddles that mattered, and relaxed to both sides of each. The other methods were run only at the first site and r²SCAN's one or two highest tops, so they can miss their own highest. It's that atom's own barrier, with no field and no other defect. The charge is the whole cell's, and the barrier has no correction for its images. The film's strain energy is that of its atoms as they stand, with the guest taken away, over the untouched film. Its lasting change compares the last site with the first, each emptied and relaxed. Two of the film's atoms count as bonded up to 0.33 Å over their covalent radii's sum, unless both are Si, Ge, B or P and they share two or more N, O or C neighbours. A bond is listed as broken or made only if their distance also changes by over 0.5 Å, and a metal's contacts with metals, Si or Ge aren't listed.", "this_charge's_mean_energy_over_the_stablest_at_mid-gap_eV": {"r²SCAN": 0.0, "HSE06": 0.0}, "mean_barrier_eV": {"r²SCAN": 2.61, "r²SCAN+rVV10": 2.61, "PBEsol": 2.61, "HSE06": 2.58, "DD-PBE0": 2.58}, "methods_spread_percent_of_r²SCAN's": 1, "methods_agree_on_the_cells'_order": true, "rates": {"about": "log₁₀ of the rate a second of such a move, from each method's mean barrier, with an assumed prefactor of 10¹³ a second, no field, and the film and the charge unchanged. An error of 0.2 eV is 1.5 powers of ten at 400 °C.", "100 °C": {"r²SCAN": -22.3, "r²SCAN+rVV10": -22.3, "PBEsol": -22.3, "HSE06": -21.8, "DD-PBE0": -21.8, "r²SCAN's_slowest_and_fastest_cells": [-31.1, -11.5]}, "400 °C": {"r²SCAN": -6.5, "r²SCAN+rVV10": -6.5, "PBEsol": -6.5, "HSE06": -6.3, "DD-PBE0": -6.3, "r²SCAN's_slowest_and_fastest_cells": [-11.4, -0.6]}}, "by_cell": {"cell 1": {"search": "259 pulls (13 of them drawing together atoms of the film that had lost a bond) and 7 bands met 183 sites and 13 converged saddles, in 12,139 force calls, of which the last 4,212 gained little or nothing.", "barrier_eV": {"r²SCAN": 1.82, "r²SCAN+rVV10": 1.84, "PBEsol": 1.63, "HSE06": 1.77, "DD-PBE0": 2.01}, "r²SCAN": {"lowest_site": {"film's_bonds_changed": {"broken": {"C–H": 1}}, "neighbours_Å": "H 1.78, C 2.16, O 2.29, O 2.30, O 2.33, O 2.56", "guest's_Bader_charge_e": 1.74, "cell's_moment_μB": 2.0, "guest's_Hirshfeld_moment_μB": 1.68, "highest_filled_level": {"over_the_film's_valence_edge_eV": 2.21, "share_on_the_guest": 0.71}, "lowest_empty_level": {"over_the_film's_valence_edge_eV": 3.77, "share_on_the_guest": 0.6}, "film's_strain_energy_eV": 5.99, "atoms_within_3.6_Å_of_the_guest_xyz": "H -1.01 -0.73 1.28; C 0.27 2.04 0.66; O 1.33 -1.62 -0.92; O -1.41 0.02 -1.81; O 1.76 -0.75 1.33; H -0.70 1.91 1.21; O 0.92 0.83 -2.24; H 1.03 2.14 1.44; Si -0.27 0.03 -3.02; Si 2.61 -1.57 0.15; Si 0.76 -2.58 -2.16; H -3.35 -0.98 0.43; Si -3.07 0.25 -1.69; Si 1.61 -1.16 2.93; Si 0.12 3.52 -0.42; O 0.18 -1.51 -3.23"}, "highest_top": {"distance_from_the_lowest_site_Å": 5.0, "film's_bonds_changed_since_then": {"made": {"C–H": 1}}, "neighbours_Å": "H 1.87, O 2.27, O 2.33, O 2.37, O 2.53", "guest's_Bader_charge_e": 1.08, "cell's_moment_μB": 2.0, "guest's_Hirshfeld_moment_μB": 1.69, "highest_filled_level": {"over_the_film's_valence_edge_eV": 3.24, "share_on_the_guest": 0.53}, "lowest_empty_level": {"over_the_film's_valence_edge_eV": 4.72, "share_on_the_guest": 0.67}, "film's_strain_energy_eV": 2.01, "atoms_within_3.6_Å_of_the_guest_xyz": "H -1.42 -1.17 -0.34; O 0.01 2.26 -0.23; O 0.93 0.51 2.08; O -0.43 0.81 -2.18; C -0.96 -1.70 -1.41; O 0.89 -1.92 1.40; H -0.03 -2.29 -1.34; Si 1.85 -0.87 2.24; Si 0.05 2.36 -1.91; Si -1.05 -0.57 -2.87; H -1.78 -2.43 -1.44; Si -0.08 3.40 0.99; Si 0.13 1.43 3.25; O -0.45 2.64 2.35"}, "hops": [{"top_eV": 1.39, "neighbours_at_the_top_Å": "H 1.76, C 2.07, O 2.23, O 2.68, O 2.69", "next_site_eV": 0.36, "neighbours_there_Å": "H 1.74, C 2.21, O 2.33, O 2.35, O 2.40, O 2.44", "guest_moves_Å": 4.9, "film's_largest_move_Å": 5.6, "lesser_sites_passed": 4}, {"top_eV": 1.82, "neighbours_at_the_top_Å": "H 1.87, O 2.27, O 2.33, O 2.37, O 2.53", "next_site_eV": 0.87, "neighbours_there_Å": "O 2.24, O 2.27, O 2.40, O 2.47", "guest_moves_Å": 0.5, "film's_largest_move_Å": 3.0}, {"top_eV": 1.45, "neighbours_at_the_top_Å": "O 2.24, O 2.36", "next_site_eV": 0.78, "neighbours_there_Å": "H 2.06, O 2.23, O 2.29, O 2.31", "guest_moves_Å": 3.7, "film's_largest_move_Å": 2.1, "lesser_sites_passed": 2}, {"top_eV": 1.16, "neighbours_at_the_top_Å": "H 2.05, O 2.25, O 2.28", "next_site_eV": 0.63, "neighbours_there_Å": "H 2.07, O 2.33, O 2.34, O 2.40", "guest_moves_Å": 1.2, "film's_largest_move_Å": 2.1}, {"top_eV": 1.28, "top_is": "the highest point of a pull or a band, as no saddle converged", "neighbours_at_the_top_Å": "H 2.01, O 2.21, O 2.26", "next_site_eV": 0.6, "neighbours_there_Å": "H 1.74, C 2.29, O 2.34, O 2.40, O 2.42, O 2.43, O 2.73", "guest_moves_Å": 2.2, "film's_largest_move_Å": 3.2, "lesser_sites_passed": 1}, {"top_eV": 1.62, "top_is": "the highest point of a pull or a band, as no saddle converged", "neighbours_at_the_top_Å": "H 1.72, O 2.21, O 2.31, C 2.35, O 2.35, O 2.38", "next_site_eV": 0.23, "neighbours_there_Å": "H 1.77, C 2.17, O 2.26, O 2.27, O 2.30", "guest_moves_Å": 1.7, "film's_largest_move_Å": 4.1, "lesser_sites_passed": 1}], "film's_bonds_changed_at_the_end": {"broken": {"C–H": 1}, "made": {"C–H": 1}}, "lasting_change_in_the_film_eV": -0.08}}, "cell 2": {"search": "404 pulls (123 of them drawing together atoms of the film that had lost a bond) and 18 bands met 325 sites and 25 converged saddles, in 27,859 force calls, of which the last 8,132 gained little or nothing.", "barrier_eV": {"r²SCAN": 2.77, "r²SCAN+rVV10": 2.64, "PBEsol": 2.47, "HSE06": 2.76, "DD-PBE0": 2.63}, "r²SCAN": {"lowest_site": {"film's_bonds_changed": {"broken": {"Si–O": 1, "C–H": 2}, "made": {"Si–H": 1}}, "neighbours_Å": "H 1.71, O 1.83, C 2.17, C 2.18, O 2.25, O 2.38", "guest's_Bader_charge_e": 2.28, "cell's_moment_μB": 0, "highest_filled_level": {"over_the_film's_valence_edge_eV": -0.34, "share_on_the_guest": 0.24}, "lowest_empty_level": {"over_the_film's_valence_edge_eV": 2.81, "share_on_the_guest": 0.63}, "film's_strain_energy_eV": 12.02, "atoms_within_3.6_Å_of_the_guest_xyz": "H -0.91 1.45 -0.10; O 1.57 0.78 0.52; C -0.17 0.62 -2.07; C -1.41 0.11 1.66; O -0.81 -1.77 -1.11; O 0.53 -1.70 1.57; H 0.89 0.62 -2.36; H -1.25 1.05 2.21; H -2.43 0.11 1.29; Si -1.00 -0.90 -2.58; H -0.64 1.54 -2.39; Si -0.80 -1.35 2.56; Si 3.08 0.61 1.21"}, "highest_top": {"distance_from_the_lowest_site_Å": 7.4, "film's_bonds_changed_since_then": {"broken": {"Si–H": 1, "C–H": 1}, "made": {"Si–O": 1, "C–H": 2}}, "neighbours_Å": "H 1.76, O 2.22, O 2.28, O 2.31, C 2.32, O 2.34, Si 2.47, O 2.60, O 2.65", "guest's_Bader_charge_e": 1.67, "cell's_moment_μB": 0.0, "guest's_Hirshfeld_moment_μB": 0.05, "highest_filled_level": {"over_the_film's_valence_edge_eV": 1.22, "share_on_the_guest": 0.54}, "lowest_empty_level": {"over_the_film's_valence_edge_eV": 2.78, "share_on_the_guest": 0.63}, "film's_strain_energy_eV": 8.65, "atoms_within_3.6_Å_of_the_guest_xyz": "H 0.61 -1.60 -0.44; O -0.53 -0.81 2.00; O 1.82 0.72 1.17; O -2.27 -0.24 -0.33; C -0.55 0.04 -2.25; O -0.92 2.04 -0.71; Si 2.30 -0.78 0.44; O 2.35 0.01 -1.10; Si -1.93 0.91 -1.52; O -1.29 1.54 1.74; H 0.19 0.65 -2.77; H -0.70 -0.93 -2.72; Si -0.80 2.77 0.77; O 1.84 -1.86 1.68; Si -1.19 0.43 2.92; Si 0.42 -2.18 2.36; O 0.72 3.09 1.16; Si 2.00 2.25 1.75; H -0.69 -3.13 -1.44"}, "hops": [{"top_eV": 1.35, "top_is": "the highest point of a pull or a band, as no saddle converged", "neighbours_at_the_top_Å": "O 1.85, C 2.19, H 2.26, O 2.33, H 2.35, H 2.36, O 2.49", "next_site_eV": 0.18, "neighbours_there_Å": "H 1.71, O 1.85, C 2.22, O 2.27, O 2.30, O 2.69", "guest_moves_Å": 1.7, "film's_largest_move_Å": 2.5}, {"top_eV": 1.49, "top_is": "the highest point of a pull or a band, as no saddle converged", "neighbours_at_the_top_Å": "H 1.82, O 1.87, O 2.30, C 2.32, O 2.34, O 2.35", "next_site_eV": 0.15, "neighbours_there_Å": "H 1.75, O 1.84, C 2.21, O 2.28, O 2.29, O 2.41", "guest_moves_Å": 0.8, "film's_largest_move_Å": 2.8}, {"top_eV": 2.47, "top_is": "the highest point of a pull or a band, as no saddle converged", "neighbours_at_the_top_Å": "O 1.86, O 2.08, O 2.17, O 2.30, Si 2.40", "next_site_eV": 0.18, "neighbours_there_Å": "H 1.72, O 1.82, C 2.23, O 2.24, O 2.28, Si 2.50", "guest_moves_Å": 7.8, "film's_largest_move_Å": 4.1, "lesser_sites_passed": 18}, {"top_eV": 2.77, "top_is": "the highest point of a pull or a band, as no saddle converged", "neighbours_at_the_top_Å": "H 1.76, O 2.22, O 2.28, O 2.31, C 2.32, O 2.34, Si 2.47, O 2.60, O 2.65", "next_site_eV": 0.21, "neighbours_there_Å": "H 1.74, H 1.74, C 2.13, C 2.14, O 2.26, O 2.50, O 2.53", "guest_moves_Å": 2.6, "film's_largest_move_Å": 2.3, "lesser_sites_passed": 3}, {"top_eV": 0.92, "neighbours_at_the_top_Å": "H 1.75, C 2.12, O 2.23, O 2.23, H 2.30, O 2.77", "next_site_eV": 0.21, "neighbours_there_Å": "H 1.74, H 1.74, C 2.13, C 2.14, O 2.26, O 2.49, O 2.54", "guest_moves_Å": 0.0, "film's_largest_move_Å": 3.0}, {"top_eV": 0.97, "neighbours_at_the_top_Å": "H 1.75, C 2.12, O 2.22, O 2.23, H 2.30, O 2.80", "next_site_eV": 0.65, "neighbours_there_Å": "H 1.73, H 1.74, C 2.06, C 2.19, O 2.24, O 2.26", "guest_moves_Å": 2.5, "film's_largest_move_Å": 4.3, "lesser_sites_passed": 1}], "film's_bonds_changed_at_the_end": {"broken": {"Si–H": 1, "C–H": 2}, "made": {"Si–O": 1, "C–H": 2}}, "lasting_change_in_the_film_eV": -1.45}}, "cell 3": {"search": "8 paths that a learned potential proposed, 578 pulls (58 of them drawing together atoms of the film that had lost a bond) and 18 bands met 452 sites and 45 converged saddles, in 37,341 force calls, of which the last 14,922 gained little or nothing.", "barrier_eV": {"r²SCAN": 3.26, "r²SCAN+rVV10": 3.35, "PBEsol": 3.74, "HSE06": 3.22, "DD-PBE0": 3.08}, "r²SCAN": {"lowest_site": {"film's_bonds_changed": {"broken": {"C–H": 1}}, "neighbours_Å": "H 1.76, C 2.16, O 2.18, O 2.21, O 2.56", "guest's_Bader_charge_e": 1.7, "cell's_moment_μB": 2.0, "guest's_Hirshfeld_moment_μB": 1.69, "highest_filled_level": {"over_the_film's_valence_edge_eV": 1.8, "share_on_the_guest": 0.7}, "lowest_empty_level": {"over_the_film's_valence_edge_eV": 3.71, "share_on_the_guest": 0.68}, "film's_strain_energy_eV": 5.85, "atoms_within_3.6_Å_of_the_guest_xyz": "H -0.10 -0.21 -1.74; C 0.76 1.99 0.32; O -2.11 0.05 0.54; O 1.15 -1.89 0.14; O -0.55 0.08 2.50; H 0.08 2.68 -0.20; H 0.80 2.26 1.39; Si -2.11 0.46 2.19; O 3.12 0.64 -0.02; Si 2.41 2.04 -0.48; Si 0.55 -2.93 1.32; H -0.93 1.78 -2.67; Si -3.34 -0.70 -0.37; O -0.96 -3.21 0.90; Si 2.40 -2.32 -0.98; H 2.32 -0.47 -2.60"}, "highest_top": {"distance_from_the_lowest_site_Å": 9.7, "film's_bonds_changed_since_then": {"broken": {"C–H": 1}, "made": {"C–H": 1}}, "neighbours_Å": "H 1.76, H 2.29, O 2.29, H 2.34, O 2.61", "guest's_Bader_charge_e": 1.28, "cell's_moment_μB": 2.0, "guest's_Hirshfeld_moment_μB": 2.64, "highest_filled_level": {"over_the_film's_valence_edge_eV": 1.76, "share_on_the_guest": 0.71}, "lowest_empty_level": {"over_the_film's_valence_edge_eV": 3.32, "share_on_the_guest": 0.71}, "film's_strain_energy_eV": 5.24, "atoms_within_3.6_Å_of_the_guest_xyz": "H 1.07 1.39 0.13; H 1.41 -1.80 0.17; O -1.76 -0.04 1.48; H 1.89 -0.42 1.31; C 2.23 -1.17 0.58; O -2.39 -0.50 -0.91; H 2.77 -0.67 -0.23; Si -2.81 0.50 0.32; O -2.23 1.94 -0.06; H -0.12 -2.64 2.30; Si -1.94 -1.06 2.83"}, "hops": [{"top_eV": 1.88, "top_is": "the highest point of a pull or a band, as no saddle converged", "neighbours_at_the_top_Å": "H 1.76, C 2.11, O 2.18, O 2.36", "next_site_eV": 0.37, "neighbours_there_Å": "H 1.72, C 2.16, O 2.17, O 2.19", "guest_moves_Å": 0.6, "film's_largest_move_Å": 3.5, "lesser_sites_passed": 2}, {"top_eV": 2.19, "neighbours_at_the_top_Å": "H 1.85, H 2.04, O 2.23, O 2.33, O 2.53", "next_site_eV": 0.24, "neighbours_there_Å": "H 1.75, C 2.14, H 2.22, O 2.30, O 2.33, O 2.35", "guest_moves_Å": 3.3, "film's_largest_move_Å": 2.6, "lesser_sites_passed": 4}, {"top_eV": 2.09, "top_is": "the highest point of a pull or a band, as no saddle converged", "neighbours_at_the_top_Å": "H 1.75, H 1.97, H 2.21, C 2.25, O 2.36, O 2.50", "next_site_eV": 0.12, "neighbours_there_Å": "H 1.76, C 2.16, O 2.19, O 2.27, O 2.40", "guest_moves_Å": 0.9, "film's_largest_move_Å": 4.0, "lesser_sites_passed": 6}, {"top_eV": 2.64, "top_is": "the highest point of a pull or a band, as no saddle converged", "neighbours_at_the_top_Å": "H 1.79, H 2.18, C 2.20, O 2.35, O 2.45, Si 2.56", "next_site_eV": 0.3, "neighbours_there_Å": "H 1.77, C 2.12, O 2.18, O 2.20", "guest_moves_Å": 2.0, "film's_largest_move_Å": 2.1, "lesser_sites_passed": 3}, {"top_eV": 1.89, "top_is": "the highest point of a pull or a band, as no saddle converged", "neighbours_at_the_top_Å": "H 1.76, H 2.10, C 2.13, O 2.51", "next_site_eV": 0.3, "neighbours_there_Å": "H 1.77, C 2.12, O 2.19, O 2.20", "guest_moves_Å": 0.0, "film's_largest_move_Å": 1.8, "lesser_sites_passed": 2}, {"top_eV": 3.26, "neighbours_at_the_top_Å": "H 1.76, H 2.29, O 2.29, H 2.34, O 2.61", "next_site_eV": 2.73, "neighbours_there_Å": "H 1.76, H 2.23, H 2.31, O 2.32, H 2.38, H 2.39", "guest_moves_Å": 7.0, "film's_largest_move_Å": 6.5, "lesser_sites_passed": 12}], "film's_bonds_changed_at_the_end": {"broken": {"C–H": 1}, "made": {"C–H": 1}}, "lasting_change_in_the_film_eV": 0.0}}}, "doubts": ["Some of these results are doubtful; see the notes after them."], "notes_on_the_results": {"doubts": ["In cell 1 the single points put the barrier far from the search's own, so an electronic state probably differs.", "The highest top in cell 2 is the highest point of a pull or a band, as no saddle converged, so it's rough.", "At the highest top in cell 3, in r²SCAN, r²SCAN+rVV10, PBEsol, HSE06 and DD-PBE0, much of the spin lies in the film, away from the guest."]}, "run_times": ["further relaxations at one charge, in r²SCAN at the searches' cutoff, in our DFT code, 3 runs (145 atoms): 198 to 270 s each on one H100.", "a stretch of the search for hops, in r²SCAN at the searches' cutoff, in our DFT code, 8 runs (145 atoms): 84 to 4,253 s each on one H100.", "searches for saddles and their ends with a learned potential, and not DFT, 6 runs (145 atoms): 854 to 1,009 s each on one shared H100.", "single points in r²SCAN, with the search for lower states, in our DFT code, 11 runs (144 to 145 atoms): 110 to 2,063 s each on 8 vCPUs (AMD EPYC 9755).", "single points in r²SCAN, then r²SCAN+rVV10, then PBEsol, with the search for lower states, in our DFT code, 7 runs (145 atoms): 251 to 627 s each on 8 vCPUs (AMD EPYC 9755).", "single points in HSE06, then DD-PBE0, with the search for lower states, in our DFT code, 7 runs (145 atoms): 36 to 83 s each on one H100.", "relaxations of the film with the guest taken out, in r²SCAN at the searches' cutoff, in our DFT code, 3 runs (144 atoms): 662 to 904 s each on 4 vCPUs (AMD EPYC 9755).", "saddles from proposed paths, in r²SCAN at the searches' cutoff, in our DFT code (145 atoms): 703 s on one H100."]}